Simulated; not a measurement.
{"formula": "Pd5AgGe", "space_group": "P4/mmm", "property": "orbital make-up of the electronic states", "method": {"name": "r²SCAN, with Löwdin's projections of the states", "program": "our DFT code", "known_error": "In our tests on 61 crystals, our DFT code and VASP agreed within 0.05 eV on a centre and 1 point on a share nine times in ten, but another choice of orbitals often changes a share by 10 to 60% of itself, and typically moves a centre by 0.1 eV, or by 0.3 for an early metal's d and 0.7 for a metal's p."}, "notes": ["Our DFT code projects the states on free atoms' orbitals, made orthogonal by Löwdin's method, and our own script averages over energy, so counts and shares are approximate.", "A shell's centre is the mean energy of the middle 80% of its filled states, over all its element's atoms, and its marks are the means around their 10% and 90% points. Its count includes its share of the bonds, so a formally empty shell has one too.", "Energies are from the Fermi level, and states are counted down to −12 eV, or −17 for Ge 4s and Ge 4p. A shell may have gaps between its marks, so its centre is a mean and needn't be a level. Weight in a distant band can pull a mark far out, and the centre too.", "Densities of states are of both spins, and are converged to about 5%, except beside narrow peaks and in dips. Those at the Fermi level are averaged over about 0.1 eV, so beside a steep edge they take in its tail.", "The rest of the states lies in shells that aren't named, such as most elements' outer s, or in no orbital, as between the atoms. Most metals' empty p shells aren't projected on, so their neighbours' counts and shares take in part of that weight."], "structure": {"cell": {"a": 4.011, "c": 6.902}, "sites": [["Pd", "1a", 0, 0, 0], ["Pd", "4i", 0, 0.5, 0.2889], ["Ag", "1c", 0.5, 0.5, 0], ["Ge", "1b", 0, 0, 0.5]], "relaxed_in": "r²SCAN", "starting_structure": "a calculated one from the Alexandria database"}, "values": {"filled_shells": {"Pd 4d": {"electrons_per_atom": 9.4, "centre_eV": -2.5, "lower_mark_eV": -4.7, "upper_mark_eV": -0.8}, "Ag 4d": {"electrons_per_atom": 9.8, "centre_eV": -4.26, "lower_mark_eV": -5.2, "upper_mark_eV": -1.9}, "Ge 4s": {"electrons_per_atom": 1.4, "centre_eV": -9.51, "lower_mark_eV": -10.4, "upper_mark_eV": -3.2}, "Ge 4p": {"electrons_per_atom": 2.6, "centre_eV": -4.29, "lower_mark_eV": -5.7, "upper_mark_eV": -1.2}}, "states_at_the_fermi_level_per_eV_per_atom": 0.36, "mean_states_per_eV_per_atom_in_ranges_from_the_fermi_level": {"−1.5 to 0 eV": 1.43, "−0.3 to 0 eV": 0.51, "0 to 0.3 eV": 0.35, "0 to 1.5 eV": 0.3}, "shares_at_the_fermi_level_percent": {"Pd 4d": 55, "Ge 4p": 14, "Ag 4d": 5, "Ge 4s": 3, "the rest": 24}, "states_at_the_fermi_level_per_eV_per_atom_of_its_element": {"Pd 4d": 0.27, "Ag 4d": 0.12, "Ge 4s": 0.081, "Ge 4p": 0.34}}, "ground_state": {"method": "r²SCAN", "program": "our DFT code", "energy_above_hull_meV_per_atom": 27, "magnetic_order": "none"}, "notes_on_the_results": {"notes": ["Within 1.5 eV of the Fermi level the density of states, per eV and atom and averaged over about 0.1 eV, is highest (2.56) at −1.20 eV. Within 1.5 eV of the Fermi level it is lowest (0.21) at +1.45 eV."]}, "run_times": {"this_property": ["Our DFT code, r²SCAN single point with density of states (7 atoms, 405 k-points, 2,560-point k-mesh for the density of states): 44 s on 4 vCPUs (AMD EPYC)."]}}